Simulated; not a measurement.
{"reaction": "AsH2(tBu) + H2O → AsH2(OH) + isobutane", "what": "Exchange of tBu in (tert-butyl)arsine with H2O, in the gas", "ligands": {"tBu": "tert-butyl", "OH": "hydroxo"}, "about": "Each species is calculated as one uncharged molecule in vacuum, in its lowest form found, whatever its form in a real solid, liquid or vapour. Molecules are chosen to fill series, and some have never been made.", "series": ["Exchange of tBu in AsH2(tBu) with a co-reactant, in the gas"], "method": {"program": "The DFT code, in Gaussian basis sets, with all electrons and scalar relativity (X2C).", "structures": "Shapes, conformers and spins were searched with the learned potential OrbMol-v2. The lowest few of each spin were then relaxed in PBE0-D3(BJ), which also gave the harmonic vibrations. That used x2c-TZVPPall on C and H, and the energies' basis on other atoms.", "energies": "Single points on those structures, each with a search for lower electronic states, in x2c-TZVPPall (quadruple zeta from K on) with added diffuse functions, and with no counterpoise correction. Open shells are unrestricted, and so is a singlet where that lowers it. Each species has the spin that is lowest in ωB97M-V, which is the main method. ωB97M(2) is a double hybrid.", "CCSD(T)": "On restricted Hartree–Fock orbitals, in x2c-TZVPPall, plus MP2's change on going to x2c-QZVPPall with added diffuse functions. Hf to Hg instead have cc-pwCVTZ-PP and cc-pwCVQZ-PP, with core potentials. The valence is correlated, with any shells just under it, and the rest is frozen. It isn't extrapolated to a complete basis.", "thermal_terms": "An ideal gas at 1 bar, of rigid rotors with PBE0-D3(BJ)'s unscaled harmonic vibrations. The entropy of modes under about 100 cm⁻¹ is damped by Grimme's formula. Only one conformer counts, so entropies and free energies of floppy molecules are rough. All the methods share these terms, and the spin–orbit shift.", "charges_and_bond_orders": "Intrinsic charges and spin populations come from the DFT code's own form of intrinsic atomic orbitals, and bond orders are Wiberg–Mayer indices in similar orbitals.", "spin_orbit_coupling": "Only degenerate radicals' first-order lowering is counted, from their PBE0 orbitals, or for a free atom from the DFT code's built-in PBE atom."}, "check_against_measurements": "This reaction counts as unchecked, as the check had too few cases like it. On 30 measured exchange enthalpies (nearly all the mean, per ligand, of replacing all of a centre's halides, methyls or hydrides with HF or water), ωB97M-V is off by a mean of 5 kJ/mol (11%), and passes the marks that were set beforehand.", "check_of_the_search": "Of 139 random reactions that were searched again, with 2.5 times the effort and other random starts, 0 of 263 species and 2 of 32 saddles came out over 4 kJ/mol lower. The largest fall in a barrier was 41 kJ/mol (13%). The reaction enthalpies moved by a mean of 0.1 kJ/mol (0.04%). That leaves out 1 whose repeat hadn't ended.", "products_less_reactants": {"enthalpy_at_298_K_kJ_per_mol": {"ωB97M-V": 5.3, "PBE0-D3(BJ)": 9.8, "r²SCAN-D4": 4.5, "ωB97M(2)": 8.1, "CCSD(T)": 15.4}, "agreement": "The 5 values agree on its sign. They span 11 kJ/mol, or 205% of ωB97M-V's.", "its_parts_kJ_per_mol": {"ωB97M-V electronic energy": 3.4, "spin–orbit shift": 0.0, "PBE0-D3(BJ) zero-point energy": 5.3, "heating to 298 K": -3.4}, "PBE0-D3(BJ)_entropy_at_298_K_J_per_mol_K": 12, "ωB97M-V_Gibbs_energy_at_1_bar_kJ_per_mol": {"298 K": 2, "500 K": 0, "700 K": -1}, "D3(BJ)_dispersion's_part_of_PBE0's_value_kJ_per_mol": 9.3}, "barrier": {"path": "One step, in the reactant's spin, in which one molecule of the co-reactant binds to the centre, and passes a hydrogen to the leaving ligand's donor atom. No other mechanism was searched, and one may be faster. Any complex of the two reactants isn't calculated here. Where a Lewis acid meets a base such as NH3 or H2O, the barrier from their complex can be higher by 100 kJ/mol or more.", "search": "It's the lowest found in 16 tries with the learned potential OrbMol-v2, refined in PBE0-D3(BJ). Only the potential's own saddle, which lies close by, was followed downhill to both sides.", "check_against_measurements": "This kind of step is unchecked, as the check had no such case. A check on 9 measured activation energies (of β-hydride elimination from alkyls of B, Al and Ga, and of the decay of SiH4, Si2H6 and GeH4) missed its marks, as only 5 gave a saddle in PBE0. With ωB97M-V added for such saddles, 9 of the same cases give one, and ωB97M-V is off by a mean of 10 kJ/mol (6.3%), and most on Si2H6, whose saddle lies under its products. Its changes between like molecules are 83% off, and too few are clear for a verdict.", "from_the_separate_reactants_to_the_saddle_without_tunnelling": {"enthalpy_at_298_K_kJ_per_mol": {"ωB97M-V": 265.6, "PBE0-D3(BJ)": 249.7, "r²SCAN-D4": 238.9, "ωB97M(2)": 271.4, "CCSD(T)": 274.2}, "agreement": "The 5 values agree on its sign. They span 35 kJ/mol, or 13% of ωB97M-V's.", "its_parts_kJ_per_mol": {"ωB97M-V electronic energy": 275.9, "spin–orbit shift": 0.0, "PBE0-D3(BJ) zero-point energy": -5.7, "heating to 298 K": -4.7}, "PBE0-D3(BJ)_entropy_at_298_K_J_per_mol_K": -144, "ωB97M-V_Gibbs_energy_at_1_bar_kJ_per_mol": {"298 K": 308, "500 K": 339, "700 K": 369}, "D3(BJ)_dispersion's_part_of_PBE0's_value_kJ_per_mol": -6.7}, "saddle_in_PBE0-D3(BJ)": {"imaginary_wavenumber_cm⁻¹": 1041, "breaking": [{"bond": "O–H", "length_Å": 1.101, "order": 0.52}, {"bond": "As–C", "length_Å": 2.581, "order": 0.39}], "forming": [{"bond": "C–H", "length_Å": 1.573, "order": 0.25}, {"bond": "As–O", "length_Å": 2.103, "order": 0.4}], "moving_hydrogen's_intrinsic_charge_e": 0.33, "centre's_intrinsic_charge_e": 0.39, "atoms_Å": "As 0.000 0.000 0.000; H 1.452 0.477 0.280; H -0.394 0.329 1.432; C -2.666 0.367 -1.942; C -2.408 0.778 -0.506; C -2.910 -0.277 0.449; C -3.086 2.109 -0.185; H -2.299 1.110 -2.655; H -3.743 0.241 -2.127; H -2.184 -0.585 -2.179; H -2.782 0.017 1.494; H -3.983 -0.457 0.291; H -2.408 -1.242 0.309; H -2.796 2.903 -0.878; H -4.179 2.007 -0.254; H -2.858 2.445 0.830; O -0.043 1.913 -0.872; H -1.084 1.611 -0.678; H 0.249 2.600 -0.263"}}, "rates": {"method": "Transition-state theory for this one path, with no tunnelling or recrossing, for a free precursor molecule in 100 Pa of the co-reactant. It's capped where the step or its reverse would outrun the collisions of hard spheres 5 Å across. Where the two bind by over about 90 kJ/mol, most of the precursor can be held as their complex, and reacts more slowly than this. It's the forward rate alone, in the high-pressure limit, so a small molecule at a reactor's pressure can be far slower, and a surface far faster. The rates aren't checked against measurements, and an error of 10 kJ/mol changes one 8-fold at 300 °C. The methods share their entropies, whose error can be tenfold too, and isn't in the spread.", "200 °C": {"log10_of_the_rate_per_s": {"ωB97M-V": -26.9, "PBE0-D3(BJ)": -25.2, "r²SCAN-D4": -24.0, "ωB97M(2)": -27.6, "CCSD(T)": -27.9}, "spread_across_methods_in_powers_of_ten": 3.9, "in_ωB97M-V": {"set_by": "the saddle", "ΔH_kJ_per_mol": 266, "log10_of_the_prefactor_of_exp(−ΔH/RT)_per_s": 2.4}}, "300 °C": {"log10_of_the_rate_per_s": {"ωB97M-V": -21.8, "PBE0-D3(BJ)": -20.3, "r²SCAN-D4": -19.4, "ωB97M(2)": -22.3, "CCSD(T)": -22.6}, "spread_across_methods_in_powers_of_ten": 3.2, "in_ωB97M-V": {"set_by": "the saddle", "ΔH_kJ_per_mol": 266, "log10_of_the_prefactor_of_exp(−ΔH/RT)_per_s": 2.5}}, "400 °C": {"log10_of_the_rate_per_s": {"ωB97M-V": -18.1, "PBE0-D3(BJ)": -16.9, "r²SCAN-D4": -16.1, "ωB97M(2)": -18.6, "CCSD(T)": -18.8}, "spread_across_methods_in_powers_of_ten": 2.7, "in_ωB97M-V": {"set_by": "the saddle", "ΔH_kJ_per_mol": 267, "log10_of_the_prefactor_of_exp(−ΔH/RT)_per_s": 2.6}}}, "species": [{"species": "AsH2(tBu)", "name": "(tert-butyl)arsine", "formula": "C4H11As", "spin": "singlet", "starts_relaxed": {"by the learned potential": 24, "by DFT, until clearly higher": 1}, "in_PBE0-D3(BJ)": {"bonds_to_the_centre": [{"ligand": "H", "count": 2, "distances_Å": {"As–H": 1.522}, "bond_order": 0.98, "relaxed_force_constant_N_per_m": 277, "ligand's_intrinsic_charge_e": -0.03}, {"ligand": "tBu", "count": 1, "distances_Å": {"As–C": 1.999}, "bond_order": 0.93, "relaxed_force_constant_N_per_m": 210, "ligand's_intrinsic_charge_e": -0.1}], "angles_degrees": {"C–As–H": [96], "H–As–H": [92]}, "centre's_charge_e": {"intrinsic": 0.17, "Bader": 0.78}, "dipole_moment_D": 1.11, "highest_filled_level_eV": -7.02, "orbital_gap_eV": 6.68, "zero_point_energy_kJ_per_mol": 359.8, "entropy_at_298_K_J_per_mol_K": 355, "strongest_harmonic_infrared_bands_[cm⁻¹,km/mol]": [[2172, 100], [2185, 114], [3022, 61], [3030, 48], [3098, 67]], "atoms_Å": "As 0.000 0.000 0.000; H 0.376 1.442 -0.311; H -0.276 0.331 1.460; C -1.885 0.188 -2.120; C -1.900 0.164 -0.598; C -2.628 -1.076 -0.098; C -2.561 1.420 -0.056; H -1.357 1.064 -2.503; H -2.910 0.225 -2.503; H -1.408 -0.703 -2.534; H -2.644 -1.121 0.993; H -3.667 -1.064 -0.444; H -2.166 -1.994 -0.469; H -2.046 2.321 -0.394; H -3.599 1.477 -0.402; H -2.571 1.428 1.036"}}, {"species": "H2O", "name": "water", "formula": "H2O", "smiles": "O", "spin": "singlet"}, {"species": "AsH2(OH)", "name": "hydroxyarsine", "formula": "H3AsO", "spin": "singlet", "starts_relaxed": {"by the learned potential": 24, "by DFT, until clearly higher": 4}, "in_PBE0-D3(BJ)": {"bonds_to_the_centre": [{"ligand": "H", "count": 2, "distances_Å": {"As–H": 1.532}, "bond_order": 0.96, "relaxed_force_constant_N_per_m": 265, "ligand's_intrinsic_charge_e": -0.05}, {"ligand": "OH", "count": 1, "distances_Å": {"As–O": 1.796}, "bond_order": 0.85, "relaxed_force_constant_N_per_m": 347, "ligand's_intrinsic_charge_e": -0.41}], "angles_degrees": {"H–As–H": [90], "H–As–O": [99]}, "centre's_charge_e": {"intrinsic": 0.51, "Bader": 1.19}, "dipole_moment_D": 1.63, "highest_filled_level_eV": -7.93, "orbital_gap_eV": 7.05, "zero_point_energy_kJ_per_mol": 76.5, "entropy_at_298_K_J_per_mol_K": 263, "strongest_harmonic_infrared_bands_[cm⁻¹,km/mol]": [[318, 90], [661, 109], [2129, 145], [2137, 164], [3897, 69]], "atoms_Å": "As 0.000 0.000 0.000; H 1.164 -0.308 0.947; H 0.456 1.458 -0.107; O 0.722 -0.620 -1.522; H 1.626 -0.321 -1.636"}}, {"species": "isobutane", "name": "isobutane", "formula": "C4H10", "smiles": "CC(C)C", "spin": "singlet"}], "run_times": ["search over shapes, conformers and spins, with the learned potential OrbMol-v2, 4 runs (3 to 16 atoms): 13 to 69 s each on 4 vCPUs (AMD EPYC).", "PBE0-D3(BJ) relaxations and vibrations, in the DFT code (16 atoms): 43 s on 8 vCPUs (AMD EPYC).", "single points in four functionals, with PBE0's charges and bond orders, in the DFT code, 2 runs (16 to 19 atoms): 44 to 81 s each on 8 vCPUs (AMD EPYC).", "PBE0-D3(BJ) relaxations and vibrations, in the DFT code, 3 runs (3 to 14 atoms): 7 to 62 s each on 4 vCPUs (AMD EPYC).", "single points in four functionals, with PBE0's charges and bond orders, in the DFT code, 3 runs (3 to 14 atoms): 13 to 52 s each on 4 vCPUs (AMD EPYC).", "CCSD(T) in a triple-zeta basis, and MP2 in a quadruple-zeta one, in the DFT code, 3 runs (14 to 19 atoms): 26 to 180 s each on 16 vCPUs (AMD EPYC).", "CCSD(T) in a triple-zeta basis, and MP2 in a quadruple-zeta one, in the DFT code, 2 runs (3 to 5 atoms): 3 to 6 s each on 4 vCPUs (AMD EPYC).", "search for the saddle point, with the learned potential OrbMol-v2 (19 atoms): 226 s on 4 vCPUs (AMD EPYC).", "PBE0-D3(BJ) saddle search and vibrations, in the DFT code (19 atoms): 110 s on 8 vCPUs (AMD EPYC)."]}